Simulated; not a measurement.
{"formula": "Fe4Al13", "space_group": "C2/m", "property": "Bader charges", "method": {"name": "r²SCAN, with Bader's analysis of an all-electron density by linearised augmented plane waves (LAPW), on the structure that was relaxed by PAW", "program": "The DFT code, after a first analysis in the DFT code", "known_error": "LAPW is used since a transition metal here has several Al neighbours, and the boundary between them is sensitive to the density near Al. We give no figure for LAPW's own error, and these values are for one functional, one volume and one k-mesh, and for its default basis. The DFT code warns that the density near some atoms is so flat that even a small error or strain could create a maximum there, and change an atom's charge by over 1 e."}, "notes": ["Sites are numbered by element in the order of the structure's list, and are given only where an element's atoms differ by 0.05 e or more.", "A Bader charge is not an oxidation state: in a salt it's usually smaller, and in an alloy it also counts how the atoms share the space.", "Our own script averages the atoms' charges, and gives any maximum of the density on a bond between two like atoms of a non-metal or metalloid to those atoms.", "Electrons between the atoms, as in an electride, count as an atom's unless the density has a maximum there.", "The remaining notes are on the crystal's structure and ground state.", "A crystal with this formula and space group has been made, but this one began from another, predicted structure, and needn't have the same arrangement of atoms.", "r²SCAN puts the magnetic metals Cr, Fe and Co too low in energy beside many of their compounds, so one that has been made can seem unstable, most of all where that element is among its competing phases.", "r²SCAN can give a metal moments that are too large, or that the real one lacks, and can choose the wrong order."], "caution": "The crystal's structure or ground state is in some doubt; see the notes after the results.", "values": {"mean_charges_e": {"Fe": -4.1, "Al": 1.26}, "charges_of_unlike_sites_e": {"Fe1": -4.79, "Fe2": -3.4, "Al1": 1.26, "Al2": 1.49, "Al3": 0.9, "Al4": 1.2, "Al5": 1.46, "Al6": 1.13, "Al7": 1.38}, "mean_basin_volumes_Å3": {"Fe": 28.9, "Al": 9.5}}, "structure": {"cell": {"a": 17.154, "b": 4.064, "c": 7.688, "beta": 116.82}, "sites": [["Fe", "4i", 0.204, 0, 0.7102], ["Fe", "4i", 0.491, 0, 0.1937], ["Al", "2a", 0, 0, 0], ["Al", "4i", 0.0878, 0, 0.7972], ["Al", "4i", 0.0926, 0, 0.3707], ["Al", "4i", 0.2494, 0, 0.3863], ["Al", "4i", 0.2941, 0, 0.0836], ["Al", "4i", 0.3692, 0, 0.8429], ["Al", "4i", 0.4155, 0, 0.4328]], "relaxed_in": "r²SCAN", "starting_structure": "a guess, made by putting other elements into another crystal's structure, and relaxing or resizing it with learned potentials"}, "ground_state": {"method": "r²SCAN", "program": "dft", "energy_above_hull_meV_per_atom": 27, "magnetic_order": "antiferromagnetic"}, "notes_on_the_results": {"notes": ["No other run in this record confirms LAPW's figures.", "The LAPW run was spin-polarised, and its cell of 34 atoms ended with an absolute magnetisation of 7.70 μB, for the first analysis's 7.45.", "The remaining notes are on the crystal's structure and ground state.", "The crystal lies 27 meV per atom above another structure of this formula, one from the Materials Project in space group C2/m too but with its atoms arranged differently."]}, "run_times": {"this_property": ["r²SCAN single point with Bader charges (34 atoms, 6×6×6 k-mesh, spin-polarised): 4.2 min on 16 vCPUs (AMD EPYC).", "r²SCAN all-electron LAPW single point with Bader charges (34 atoms, 6×6×6 k-mesh, spin-polarised): 14 min on 16 vCPUs (Intel Xeon).", "Together these used 4.9 vCPU-hours."]}}